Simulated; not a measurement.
{"formula": "ErFeO3", "space_group": "Pnma", "property": "the electronic and static permittivities, Born charges and optical vibrations at Γ", "method": {"name": "the dielectric response, starting from the crystal as relaxed in r²SCAN", "program": "our DFT code", "run_in": "r²SCAN, with HSE06's ε∞", "as_run": ["Our DFT code calculated the vibrations at Γ and the Born charges in r²SCAN, from the forces and the Berry phases with atoms moved, for the relaxed crystal, in its magnetic order. Perturbation theory here doesn't take that functional with spin, so the electronic permittivity is HSE06's, on the same structure. In our tests HSE06's electronic permittivity was 5% below the measured one in MnO, and 7 to 25% below PBEsol+U's in four oxides."], "by_quantity": ["birefringence: HSE06, on the structure from r²SCAN, of the electrons alone, at long wavelengths; in size", "electronic permittivity: HSE06, on the structure from r²SCAN", "refractive index: HSE06, on the structure from r²SCAN, of the electrons alone, at long wavelengths"], "in_general": "Perturbation theory gives the electronic permittivity and, except in most magnets, the Born charges. Where it can't take the ground state's functional, another stands in. Harmonic vibrations give the ions' part. Against measurements, r²SCAN's electronic permittivity was typically 5% off (HSE06's 2%), at worst 31% high or 66% low, and the top frequency 3%. Across 120 crystals, r²SCAN's static permittivity was typically 4% off below 20, and 21% above. Our DFT code gives the electrons' response and force constants. A repeat uses VASP. Our own scripts take slopes where runs give only forces or Berry phases, impose symmetry and sum rules, find the modes, and apply Gonze and Lee's formulas.", "caveats": ["Our PAW files hold the 4f electrons of Er in the core, as those of a trivalent ion, so its 4f moments and levels are left out unless a method treats that shell by name."]}, "notes": ["Our DFT code calculated the vibrations at Γ and the Born charges in r²SCAN, from the forces and the Berry phases with atoms moved, for the relaxed crystal, in its magnetic order. Perturbation theory here doesn't take that functional with spin, so the electronic permittivity is HSE06's, on the same structure. In our tests HSE06's electronic permittivity was 5% below the measured one in MnO, and 7 to 25% below PBEsol+U's in four oxides."], "values": {"electronic_permittivity": "4.95 (in HSE06, on the structure from r²SCAN)", "static_permittivity": 28.1, "refractive_index": "2.225 (in HSE06, on the structure from r²SCAN)", "birefringence": "0.057 (in HSE06, on the structure from r²SCAN)", "lowest_optical_vibration_at_Γ_in_cm⁻¹": "73 (in r²SCAN)", "highest_vibration_at_Γ_without_the_longitudinal_shift_in_cm⁻¹": "630 (in r²SCAN)", "highest_vibration_at_Γ_with_the_longitudinal_shift_in_cm⁻¹": 692}, "structure": {"cell": {"a": 5.574, "b": 7.556, "c": 5.212}, "sites": [["Er", "4c", 0.0732, 0.25, 0.4786], ["Fe", "4a", 0, 0, 0], ["O", "4c", 0.4568, 0.25, 0.6184], ["O", "8d", 0.1935, 0.5603, 0.6905]], "relaxed_in": "r²SCAN", "starting_structure": "a measured one from the Crystallography Open Database"}, "notes_on_the_results": {"notes": ["Electronic permittivity ε∞, with the ions held: 5.08 along a, 4.83 along b and 4.94 along c, with a mean of 4.95. Well below the gap and above the vibrations, the mean gives a refractive index of 2.225, and the birefringence is 0.057.", "Born charges in e, as means over directions: Er +3.82, Fe +4.31, O1 −2.72 (principal values −3.37, −2.82 and −1.97), O2 −2.70 (principal values −3.55, −2.40 and −2.16).", "Static permittivity, with the ions free and the cell held: 26.5 along a, 30.2 along b and 27.5 along c, with a mean of 28.1. Of the 23.1 that the ions add to the mean, 3.52 comes from the vibration at 150 cm⁻¹ (kinetic energy 52% O, 29% Er and 18% Fe), 3.49 from that at 239 cm⁻¹ (67% Fe and 30% O) and 3.36 from that at 233 cm⁻¹ (58% O and 37% Fe). The lowest vibration that adds 0.1 or more is at 109 cm⁻¹ (79% Er and 19% Fe), and adds 0.13. The polar vibrations' mean frequency, weighted by what each adds and taken over inverse squares, is 220 cm⁻¹.", "Optical vibrations at Γ, without the longitudinal shift, run from 73 to 630 cm⁻¹, and number 57. The lowest one's kinetic energy is 78% Er and 13% O, and the highest one's 100% O. With the field that a long polar wave brings, the highest frequency in any direction is 692 cm⁻¹, and that vibration's kinetic energy is 81% O and 15% Fe.", "For comparison, the crystal was relaxed again and calculated wholly in PBEsol, with a U of 3.5 eV on Fe. Its volume there is 0.2% smaller. That gives a mean electronic permittivity of 6.38 and a static one of 26.7, with the lowest vibration at 70 cm⁻¹."]}, "run_times": {"this_calculation": ["Our DFT code, r²SCAN finite-difference Γ-point phonons with their ground state (20 atoms, 72 k-points, spin-polarised): 14 min on 16 vCPUs (Intel Xeon).", "Our DFT code, r²SCAN single point with Berry-phase polarisation, 18 runs (20 atoms, 144 k-points, spin-polarised): 74 s to 3.5 min each on 16 vCPUs, summing to 42 min.", "Our DFT code, HSE06 single point (20 atoms, 24 k-points, spin-polarised): 2.0 min on 16 vCPUs (AMD EPYC).", "Our DFT code, HSE06 DFPT permittivity and Born charges with their ground state (20 atoms, 24 k-points, spin-polarised): 8.5 min on 32 vCPUs (Intel Xeon).", "Our DFT code, PBEsol+U single point (20 atoms, 54 k-points, spin-polarised): 49 s on 4 vCPUs (Intel Xeon).", "Our DFT code, PBEsol+U single point (20 atoms, 200 k-points, spin-polarised): 19 s on 16 vCPUs (AMD EPYC).", "Our DFT code, PBEsol+U relaxation (20 atoms, 54 k-points, spin-polarised, 6 steps): 23 s on 16 vCPUs (AMD EPYC).", "Our DFT code, PBEsol+U single point with band energies, 2 runs (20 atoms, 200 k-points, spin-polarised): 13 s (bands at 10 k-points) and 21 s (bands at 101 k-points) on 16 vCPUs (AMD EPYC).", "Our DFT code, PBEsol+U DFPT Γ-point phonons, permittivity and Born charges with their ground state (20 atoms, 72 k-points, 288-point k-mesh for the field's response in a reduced basis, spin-polarised): 23 min on 16 vCPUs (Intel Xeon).", "Together these used 27 vCPU-hours."]}}